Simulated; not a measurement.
{"formula": "EuGaAl3", "space_group": "I4mm", "property": "Mössbauer parameters", "of": {"nucleus": "151Eu"}, "method": {"name": "r²SCAN", "program": "dft", "known_error": "In our tests its isomer shifts missed 26 measured ones by 1.3 mm/s on average, of a range of 14."}, "notes": ["The parameters are for atoms at rest. Velocities are for the γ ray of 21.54 keV. The coupling is eQVzz, for the ground level's tabulated quadrupole moment Q of +903 mb (Stone, IAEA, INDC(NDS)-0833, 2021).", "The isomer shift is against EuF₃, from the density at the nucleus by a straight line that is fitted to the measured shifts of 26 sites. It spreads the shifts of Eu(II) about half as widely again as they are measured. For Eu(III) it has held only in oxides and a fluoride. Beside Cl and Br, r²SCAN left that ion partly divalent, and its shift 4 mm/s too low. We haven't compared this nucleus's calculated couplings with measured ones.", "Spin–orbit coupling is left out, which can move the gradients at and beside Eu. In our tests it moved some heavy elements' by next to nothing, and Bi's in Bi₂Se₃ by over half.", "The gradients are those of the magnetic state, whose order, uneven filling of the orbitals or slight distortion can give a site a gradient or an asymmetry that the structure's symmetry forbids.", "In a metal, Eu that is really trivalent or of intermediate valence can come out too nearly divalent, with a shift that is several mm/s too low.", "The remaining notes are on the crystal's structure and ground state.", "r²SCAN puts Eu's filled 4f levels too high, which narrows the gap of a compound of divalent Eu or closes it, and its volume can be 5% too small.", "r²SCAN can choose the wrong magnetic order in a metal."], "structure": {"cell": {"a": 4.304, "c": 11.018}, "sites": [["Eu", "2a", 0, 0, 0], ["Ga", "2a", 0, 0, 0.3884], ["Al", "2a", 0, 0, 0.6151], ["Al", "4b", 0, 0.5, 0.2539]], "relaxed_in": "r²SCAN", "starting_structure": "a guess, made by putting other elements into another crystal's structure, and relaxing or resizing it with learned potentials"}, "values": {"sites": {"Eu": {"isomer_shift_mm_per_s": -9.7, "quadrupole_coupling_mm_per_s": 4.71, "Vzz_1e21_V_per_m2": 3.75, "asymmetry": 0, "Vzz_axis": "along c"}}}, "ground_state": {"method": "r²SCAN", "program": "dft", "energy_above_hull_meV_per_atom": 0, "magnetic_order": "ferromagnetic"}, "notes_on_the_results": {"notes": ["No hyperfine field is given, since in our tests at Eu and Gd its contact part was 3 to 8 times the whole measured field."]}, "run_times": {"this_property": ["r²SCAN single point with electric field gradients (5 atoms, 4,000 k-points, spin-polarised): 35 s on 16 vCPUs (Intel Xeon).", "r²SCAN single point with electric field gradients (5 atoms, 1,944 k-points, spin-polarised): 2.3 min on 4 vCPUs (Intel Xeon).", "Together these used 18 vCPU-minutes."]}}